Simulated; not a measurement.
{"material": "amorphous SiO₂/largely crystalline HfO₂ with an oxide layer of 50% Al and 50% Sn", "family": "dipole layers between amorphous silica and largely crystalline hafnia", "design": {"dopant": "Al", "codopant": "Sn", "share": 50}, "added_cations_1e14_per_cm2": {"Al": 3.63, "Sn": 3.63}, "method": "Learned potentials made this structure. NEP89 quenched the two films, and PET-MAD relaxed them, and then, with every mass set to 25 u, melted the middle of the stack at 5000 K, held it at 3200 K for 4.5 ps, cooled it to 1400 K in 9 ps and then to 100 K, and relaxed it. r²SCAN at 500 eV (PAW, Γ point, dipole correction) then relaxed it for up to 12 steps, towards 0.12 eV/Å. Atoms tagged 0 stayed where the potentials put them, and those tagged 2 moved as one body. The undoped stacks' and crystalline oxides' values were calculated beforehand in the DFT code, with the same PAW files. A threshold shift is the vacuum step of a blank, which is the same stack with a layer of HfO₂, less this stack's.", "check_against_measurements": "This method missed its check: for six elements, differences between mean shifts were 0.32 V off, where 0.25 was allowed and predicting no change gives 0.44. That supports a large change's direction, and not its size. The other quantities are unchecked. Measured with Al alone, in other stacks: +40 mV for each 10¹⁴/cm² (Suarez-Segovia et al., IEEE Electron Device Letters), and +0.12 V for 0.56 nm of its oxide (Zheng et al., IEEE Transactions on Electron Devices, 2022). No measured shift was compared for Sn.", "limits": "There is no silicon channel, gate metal or fixed charge, and the layer was put at the interface by hand. The potentials have no explicit long-range electrostatics. PET-MAD's energies favour large dipoles more than r²SCAN's do, so it probably exaggerates differences between layers. The slab's free faces can set its gap. The melt's height is fixed by an assumed volume for each oxide, which the added thickness mostly repeats.", "note": "This is one small glass. Its step scatters from glass to glass by 0.6 to 1.2 V, depending on the layer, so only the mean of many is a prediction. A state's shares are as the DFT code divides it among the atoms, and another division would give other shares.", "zero_of_the_shifts": "The blank only adds HfO₂ to HfO₂, which should shift nothing, yet its vacuum step lies 0.26 ± 0.05 V from that of the stack with no layer, for an unknown cause. So the zero of these shifts is unsure by about that much, and those from the blank were mostly more negative than the measured ones.", "threshold_shift_of_all_cells_V": {"mean": 0.034, "standard_error": 0.079, "cells": 118, "mean_from_the_stack_with_no_layer": 0.298}, "r2SCAN": {"vacuum_step_hafnia_less_silica_eV": -0.851, "slab_gap_eV": 2.729, "highest_filled_state_shares": {"Si": 0.0, "O": 0.96, "Hf": 0.04, "Sn": 0.0, "Al": 0.0}, "lowest_empty_state_shares": {"Si": 0.03, "O": 0.58, "Hf": 0.04, "Sn": 0.33, "Al": 0.02}, "threshold_shift_V": -0.99, "largest_force_left_eV_per_angstrom": 0.063, "dopants": {"Al": {"effective_coordination_number": 4.23, "oxygen_bond_angstrom": 1.811, "share_of_its_oxygens_on_Si": 0.28, "share_of_its_oxygens_on_Hf": 0.67}, "Sn": {"effective_coordination_number": 4.86, "oxygen_bond_angstrom": 2.01, "share_of_its_oxygens_on_Si": 0.35, "share_of_its_oxygens_on_Hf": 0.59}}, "Si_O_Si_bridges": 42, "oxygens_on_one_Si": 12, "O_O_bonds": 0}, "structure_from_the_learned_potentials": {"cell_angstrom": [10.5, 10.5, 29.0], "elements": "Si O O O O Si Si O O O Si O Si O O Si Si O Si Si O O O O O O O Si O O Si O O O O O O O Si O Si Si O O Si O Si O O O O Si O O O O Si O O O Si O O Si O O Si O O Si Si Si O O O O Hf O O Hf Hf O O O O O Hf O O O O O Hf O O O Hf O O O O O O Hf O O Hf Hf Hf O O O O O Hf O O Hf Hf Hf O O Hf O O Hf O O O O Hf Hf O O Hf O Hf O Hf Hf O Hf Hf O O Sn O O O Al Sn O O O Sn Sn Al O Al O O Al O O O O", "tags": "1111101001001000110101010100110100111100100110101001001000011110010110111121112112111211121211222122111121221212211111122222212121221122221222221111111111111111111111", "positions_angstrom": [[8.621, 0.902, 13.357], [8.983, 10.232, 12.324], [2.77, 8.191, 10.361], [9.615, 5.998, 10.807], [9.344, 6.104, 17.714], [1.683, 9.349, 5.904], [9.159, 6.948, 9.57], [3.358, 4.165, 8.5], [4.925, 0.256, 5.662], [9.152, 2.508, 10.788], [9.61, 0.079, 6.089], [5.833, 0.377, 8.129], [3.378, 1.47, 11.356], [0.012, 7.313, 8.781], [5.95, 8.423, 5.333], [5.747, 9.278, 8.399], [7.894, 1.877, 9.946], [5.674, 3.963, 12.889], [7.364, 8.308, 6.177], [6.09, 2.546, 12.093], [2.105, 6.207, 7.748], [0.346, 4.119, 12.118], [8.967, 1.576, 5.911], [8.565, 0.489, 14.882], [4.511, 8.769, 7.453], [5.363, 8.617, 9.854], [7.072, 8.589, 7.76], [4.584, 9.181, 5.859], [7.676, 0.272, 10.223], [2.166, 2.25, 12.029], [1.116, 0.447, 8.21], [4.765, 1.673, 12.156], [8.209, 4.13, 6.601], [3.106, 8.949, 5.181], [10.394, 8.758, 16.602], [1.242, 6.535, 12.4], [6.598, 2.692, 10.549], [6.935, 8.75, 12.066], [8.014, 2.541, 6.833], [8.266, 6.064, 8.501], [9.49, 3.287, 12.157], [0.682, 6.831, 7.376], [0.907, 7.991, 6.298], [0.874, 9.067, 11.962], [8.059, 9.492, 11.187], [1.533, 2.036, 8.195], [0.861, 7.935, 13.141], [8.243, 2.182, 8.405], [1.572, 5.21, 10.168], [2.145, 10.183, 7.216], [6.48, 2.259, 6.425], [1.965, 9.484, 10.859], [10.131, 0.107, 7.646], [10.202, 5.732, 6.72], [7.298, 1.732, 12.859], [7.892, 6.78, 6.008], [8.597, 5.654, 6.952], [3.987, 2.076, 7.235], [8.492, 9.428, 5.769], [8.632, 8.342, 10.2], [0.565, 5.531, 11.372], [4.04, 6.247, 9.532], [9.941, 2.014, 13.205], [5.31, 1.259, 6.866], [0.48, 10.253, 5.21], [3.57, 1.894, 9.814], [3.064, 2.584, 8.433], [1.22, 10.327, 9.697], [4.58, 6.899, 11.949], [2.675, 5.5, 9.068], [4.261, 7.532, 10.478], [9.026, 4.706, 16.932], [3.502, 2.66, 19.811], [7.14, 2.77, 20.108], [1.952, 9.364, 22.005], [3.45, 5.312, 20.129], [8.874, 1.846, 19.812], [1.684, 8.637, 18.744], [8.951, 9.364, 22.003], [0.112, 9.852, 18.186], [3.34, 9.447, 14.978], [3.702, 9.038, 23.818], [3.737, 0.157, 20.153], [5.484, 2.936, 18.349], [0.084, 0.377, 20.141], [1.948, 1.392, 21.803], [2.066, 4.92, 15.717], [2.648, 5.796, 17.686], [6.947, 7.958, 18.542], [5.451, 4.113, 22.003], [5.609, 10.336, 18.368], [8.952, 4.116, 22.007], [3.836, 4.166, 18.506], [9.995, 3.569, 16.317], [3.701, 1.346, 23.758], [0.2, 6.598, 23.768], [3.703, 10.477, 22.287], [8.37, 4.233, 12.773], [7.202, 6.596, 23.763], [1.952, 4.116, 22.002], [0.252, 6.121, 19.994], [7.263, 0.206, 20.22], [2.564, 3.31, 17.163], [5.439, 1.433, 19.71], [0.204, 3.786, 23.817], [7.456, 5.44, 20.019], [5.451, 7.892, 23.393], [0.2, 10.479, 22.288], [5.268, 7.266, 17.878], [7.2, 3.787, 23.819], [4.116, 8.383, 16.626], [0.2, 9.04, 23.816], [8.949, 1.393, 21.807], [8.432, 0.708, 18.033], [1.665, 1.852, 19.867], [4.976, 9.301, 14.01], [1.912, 0.658, 18.288], [3.531, 9.735, 18.343], [8.883, 6.82, 19.588], [8.951, 7.893, 23.394], [8.952, 6.644, 21.809], [3.703, 6.596, 23.765], [5.451, 2.641, 23.393], [5.449, 1.392, 21.807], [0.201, 1.346, 23.76], [2.14, 6.747, 19.497], [7.2, 9.038, 23.818], [8.159, 3.719, 17.912], [5.449, 6.64, 21.81], [2.029, 8.214, 14.212], [8.951, 2.641, 23.393], [1.95, 7.894, 23.397], [6.137, 6.177, 14.007], [7.604, 8.153, 15.484], [0.202, 5.231, 22.294], [5.452, 9.363, 22.001], [3.702, 5.23, 22.292], [7.202, 1.345, 23.764], [9.501, 7.361, 15.643], [7.202, 5.228, 22.292], [1.95, 6.644, 21.812], [1.952, 2.641, 23.389], [7.203, 10.479, 22.29], [3.701, 3.787, 23.817], [1.969, 0.57, 14.428], [7.197, 4.44, 14.327], [7.212, 2.837, 15.442], [5.554, 5.317, 18.04], [0.5, 5.983, 15.495], [1.361, 1.964, 13.5], [8.773, 1.88, 16.328], [3.115, 10.388, 11.528], [8.242, 5.462, 15.679], [9.88, 7.851, 13.757], [6.549, 8.186, 13.882], [1.926, 1.612, 16.278], [6.779, 4.144, 18.933], [1.649, 3.088, 14.806], [7.377, 9.691, 18.756], [0.076, 1.012, 16.744], [9.105, 8.819, 19.126], [4.646, 5.618, 13.161], [3.464, 5.352, 14.404], [0.046, 2.935, 19.623], [4.035, 7.867, 19.247], [3.484, 0.33, 16.497]]}, "structure_after_r2SCAN": {"cell_angstrom": [10.5, 10.5, 29.0], "elements": "Si O O O O Si Si O O O Si O Si O O Si Si O Si Si O O O O O O O Si O O Si O O O O O O O Si O Si Si O O Si O Si O O O O Si O O O O Si O O O Si O O Si O O Si O O Si Si Si O O O O Hf O O Hf Hf O O O O O Hf O O O O O Hf O O O Hf O O O O O O Hf O O Hf Hf Hf O O O O O Hf O O Hf Hf Hf O O Hf O O Hf O O O O Hf Hf O O Hf O Hf O Hf Hf O Hf Hf O O Sn O O O Al Sn O O O Sn Sn Al O Al O O Al O O O O", "tags": "1111101001001000110101010100110100111100100110101001001000011110010110111121112112111211121211222122111121221212211111122222212121221122221222221111111111111111111111", "positions_angstrom": [[8.615, 0.997, 13.334], [9.002, 10.329, 12.307], [2.776, 8.258, 10.322], [9.629, 6.037, 10.811], [9.219, 6.439, 17.712], [1.683, 9.349, 5.904], [9.15, 6.973, 9.571], [3.358, 4.165, 8.5], [4.925, 0.256, 5.662], [9.135, 2.592, 10.775], [9.61, 0.079, 6.089], [5.833, 0.377, 8.129], [3.381, 1.528, 11.358], [0.012, 7.313, 8.781], [5.95, 8.423, 5.333], [5.747, 9.278, 8.399], [7.881, 1.928, 9.95], [5.681, 4.077, 12.864], [7.364, 8.308, 6.177], [6.08, 2.644, 12.083], [2.105, 6.207, 7.748], [0.349, 4.173, 12.122], [8.967, 1.576, 5.911], [8.496, 0.632, 14.866], [4.511, 8.769, 7.453], [5.372, 8.636, 9.851], [7.072, 8.589, 7.76], [4.584, 9.181, 5.859], [7.683, 0.323, 10.222], [2.181, 2.365, 11.982], [1.116, 0.447, 8.21], [4.759, 1.764, 12.166], [8.209, 4.13, 6.601], [3.106, 8.949, 5.181], [10.248, 9.012, 16.704], [1.177, 6.603, 12.499], [6.582, 2.756, 10.531], [6.94, 8.85, 12.083], [8.014, 2.541, 6.833], [8.266, 6.064, 8.501], [9.466, 3.378, 12.14], [0.682, 6.831, 7.376], [0.907, 7.991, 6.298], [0.865, 9.099, 11.936], [8.078, 9.552, 11.191], [1.533, 2.036, 8.195], [0.826, 8.051, 13.185], [8.243, 2.182, 8.405], [1.619, 5.294, 10.234], [2.145, 10.183, 7.216], [6.48, 2.259, 6.425], [1.968, 9.532, 10.862], [10.131, 0.107, 7.646], [10.202, 5.732, 6.72], [7.3, 1.834, 12.827], [7.892, 6.78, 6.008], [8.597, 5.654, 6.952], [3.987, 2.076, 7.235], [8.492, 9.428, 5.769], [8.62, 8.368, 10.213], [0.574, 5.608, 11.412], [4.037, 6.274, 9.509], [9.915, 2.124, 13.199], [5.31, 1.259, 6.866], [0.48, 10.253, 5.21], [3.591, 1.895, 9.805], [3.064, 2.584, 8.433], [1.212, 10.359, 9.701], [4.555, 6.968, 11.919], [2.675, 5.5, 9.068], [4.247, 7.567, 10.446], [8.953, 4.987, 16.991], [3.365, 3.172, 19.797], [6.985, 3.28, 20.143], [1.81, 9.951, 21.974], [3.337, 5.822, 20.094], [8.736, 2.398, 19.758], [1.59, 9.102, 18.754], [8.808, 9.951, 21.973], [0.007, 10.265, 18.18], [3.283, 9.703, 14.968], [3.56, 9.625, 23.787], [3.591, 0.685, 20.115], [5.367, 3.399, 18.326], [-0.048, 0.904, 20.087], [1.806, 1.978, 21.773], [2.008, 5.211, 15.686], [2.48, 6.172, 17.655], [6.894, 8.427, 18.551], [5.309, 4.699, 21.973], [5.504, 10.767, 18.391], [8.81, 4.703, 21.976], [3.712, 4.629, 18.487], [9.913, 3.804, 16.431], [3.559, 1.932, 23.727], [0.058, 7.184, 23.737], [3.561, 11.064, 22.256], [8.374, 4.353, 12.754], [7.059, 7.183, 23.732], [1.81, 4.703, 21.971], [0.123, 6.595, 19.986], [7.16, 0.751, 20.178], [2.528, 3.66, 17.096], [5.323, 1.924, 19.689], [0.062, 4.373, 23.786], [7.307, 5.958, 19.999], [5.309, 8.478, 23.363], [0.058, 11.066, 22.257], [5.206, 7.721, 17.926], [7.058, 4.373, 23.788], [4.059, 8.729, 16.618], [0.058, 9.626, 23.786], [8.807, 1.979, 21.776], [8.375, 1.118, 17.997], [1.538, 2.336, 19.812], [4.9, 9.461, 13.974], [1.804, 1.112, 18.241], [3.431, 10.174, 18.365], [8.755, 7.299, 19.573], [8.808, 8.479, 23.363], [8.81, 7.23, 21.779], [3.56, 7.183, 23.735], [5.308, 3.227, 23.362], [5.307, 1.978, 21.776], [0.059, 1.933, 23.729], [2.001, 7.196, 19.465], [7.057, 9.624, 23.787], [8.043, 4.099, 18.001], [5.307, 7.226, 21.779], [1.995, 8.405, 14.24], [8.809, 3.228, 23.362], [1.808, 8.48, 23.366], [6.136, 6.328, 13.946], [7.492, 8.338, 15.506], [0.059, 5.818, 22.264], [5.31, 9.949, 21.971], [3.56, 5.816, 22.261], [7.06, 1.932, 23.733], [9.421, 7.613, 15.695], [7.06, 5.815, 22.261], [1.808, 7.23, 21.782], [1.809, 3.228, 23.359], [7.06, 11.066, 22.259], [3.559, 4.374, 23.786], [1.965, 0.832, 14.397], [7.209, 4.628, 14.299], [7.185, 3.035, 15.415], [5.439, 5.777, 18.046], [0.417, 6.232, 15.51], [1.344, 2.199, 13.457], [8.757, 2.099, 16.235], [3.095, 10.453, 11.553], [8.215, 5.662, 15.66], [9.842, 8.056, 13.796], [6.472, 8.351, 13.889], [1.895, 1.932, 16.238], [6.647, 4.622, 18.957], [1.552, 3.362, 14.758], [7.29, 10.168, 18.77], [0.046, 1.232, 16.576], [9.005, 9.302, 19.182], [4.646, 5.726, 13.144], [3.463, 5.532, 14.39], [-0.058, 3.441, 19.561], [3.924, 8.326, 19.246], [3.416, 0.64, 16.473]]}, "run_times": ["melt and quench of 2 cells with the learned potential PET-MAD, 64 runs (166 atoms): 2,218 to 4,771 s each on 4 vCPUs (AMD EPYC, Intel Xeon).", "r²SCAN relaxation, 128 runs (166 atoms): 93 to 1,556 s each on 16 vCPUs (AMD EPYC, Intel Xeon).", "HSE06 single point, 4 runs (166 atoms): 420 to 564 s each on 16 vCPUs (AMD EPYC)."]}